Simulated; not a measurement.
{"formula": "NiPt", "space_group": "P4/mmm", "property": "dilute substitutional solute", "of": {"solute": "Ta"}, "method": {"name": "r²SCAN supercell, relaxed in a fixed cell and corrected for its strain", "program": "dft", "known_error": "In pure non-magnetic metals, plain r²SCAN missed 22 measured heats of solution by 0.13 eV on average and up to 0.5, 32 changes of volume by 0.6 Å³ and up to 3.8, with transition metals' the worst, and 18 bindings with a vacancy by 0.07 eV and up to 0.2, and all three heats at saturation were 0.3 to 0.7 eV too high; no compound was checked; no magnet was checked in this functional."}, "notes": ["One atom of Ta took the place of one of Ni or Pt in a ferromagnetic supercell of 64 atoms that repeats every 10.5 Å, and the atoms were relaxed in the fixed cell. Each of two unlike sites was calculated.", "No site between the atoms was calculated. Each relaxation kept its starting symmetry, so a lower form with less would have been missed. Zero-point motion and the entropy of vibrations are left out.", "The values leave out spin–orbit coupling.", "The remaining notes are on the crystal's structure and ground state.", "r²SCAN can give a metal moments that are too large, or that the real one lacks, and can choose the wrong order."], "caution": "The crystal's structure or ground state is in some doubt; see the notes after the results.", "values": {"replaces": "Ni", "heat_of_solution_from_its_element_eV": -2.39, "chemical_potential_of_the_replaced_atom_for_that_heat_from_its_element_eV": -0.16, "heat_of_solution_at_saturation_eV": 0.17, "change_of_volume_Å3_per_solute_atom": 7.2, "solute_moment_μB": -0.1}, "structure": {"cell": {"a": 2.71, "c": 3.572}, "sites": [["Ni", "1a", 0, 0, 0], ["Pt", "1d", 0.5, 0.5, 0.5]], "relaxed_in": "r²SCAN", "starting_structure": "a calculated one from the Materials Project"}, "ground_state": {"method": "r²SCAN", "program": "dft", "energy_above_hull_meV_per_atom": 0, "magnetic_order": "ferromagnetic"}, "notes_on_the_results": {"notes": ["Its heat of solution on Ni is −2.39 eV, counted from bcc Ta (space group Im-3m), so dissolving it gives off heat. That is for the growth of the host that favours the solute most, with a chemical potential, counted from the element at 0 K, of −0.16 eV for Ni, in equilibrium with solid Ni₃Pt₅ from Alexandria. It would be −1.42 eV on Pt, in the growth that favours each. So those differences aren't site preferences. In a growth in which the host is poorest in Ni, the Ta prefers the site of Ni to that of Pt by 1.08 eV. In a growth in which the host is poorest in Pt, the Ta prefers the site of Ni to that of Pt by 0.85 eV. At saturation the heat on Ni is 0.17 eV, with chemical potentials, counted from the elements at 0 K, of −2.45 eV for Ta and −0.05 eV for Ni, in equilibrium with solid Ni₃Pt from the Materials Project and solid TaNiPt₄ (structure by analogy). That heat depends on how stable solid TaNiPt₄ really is, for which only a predicted structure was used. The higher that is, the less dissolves.", "Relaxing moves the nearest atoms: 8 Pt by 0.02 Å outwards on average; 4 Ni by 0.02 Å outwards on average. By the cell's stress and the host's bulk modulus, each atom of Ta would swell the crystal by 7.2 Å³, or 55% of a mean atom's volume. For the fixed cell's strain, 0.03 eV has been taken off its energy there. The Ta has a moment of 0.10 μB, against the host's. It changes the crystal's net moment by −2.80 μB.", "The remaining notes are on the crystal's structure and ground state.", "Learned potentials relaxed some other structures of this formula and put them higher, and DFT didn't calculate them, so one may still be lower."]}, "run_times": {"this_property": ["Choice of a supercell: 3 s on 16 vCPUs (Intel Xeon).", "r²SCAN single point, 3 runs (2 atoms, 6,144 k-points, spin-polarised): 10 to 19 s each on 4 vCPUs (AMD EPYC), summing to 46 s.", "r²SCAN single point, 7 runs (64 atoms, spin-polarised): from 76 s (3×3×3 k-mesh) to 7.4 min (192 k-points) on 16 vCPUs (AMD EPYC), summing to 25 min.", "r²SCAN relaxation in a fixed cell, 4 runs (64 atoms, 3×3×3 k-mesh, spin-polarised): from 91 s (4 steps) to 3.0 min (6 steps) on 16 vCPUs (AMD EPYC), summing to 10 min.", "Together these used 9.6 vCPU-hours.", "Its runs, timed or not, include those on the perfect crystal, but not any shared ones behind its elements' energies and its competing phases."]}}